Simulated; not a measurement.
{"formula": "CsUPuO6", "space_group": "Imma", "property": "magnetic ground state among collinear orders", "method": {"name": "r²SCAN+U (U = 1 eV on uranium and 1 eV on Pu)", "program": "dft", "known_error": "Our tests don't give its error for the magnetic order of a compound of Np or Pu, and it can choose the wrong order, or give one to a crystal that really has none."}, "notes": ["The moments are spins alone, and a site's is that within a sphere whose radius is about 0.4 of its atom's shortest bond.", "A label such as O1 counts that element's sites, in the structure's order.", "The values with spin–orbit coupling rest on a further run, with no atom moved and the spins started along c. All the others leave it out. A small change in an actinide's spin doesn't show that the coupling matters little.", "The moments on plutonium are the spins alone, without the orbital moment, which opposes the spin and is usually as large or larger. The real moments on plutonium, and their order, may be quite different, or they may vanish.", "In our tests on UO₂, CeO₂ and CeF₃, the gap in r²SCAN+U was about 1 to 3 eV too narrow (against the measured gaps in Chen and Kaltsoyannis, J. Phys. Chem. C 126, 11426, 2022; Lukens et al., Chemical Science, 2023; and Itoh et al., Journal of Luminescence, 2009).", "With spin–orbit coupling a gap in r²SCAN+U is usually too narrow, so it needn't be nearer the real one than the gap without."], "caution": "Some of these results are doubtful; see the notes after them.", "structure": {"cell": {"a": 7.8, "b": 7.983, "c": 11.167}, "sites": [["Cs", "4e", 0, 0.25, 0.6206], ["U", "4a", 0, 0, 0], ["Pu", "4c", 0.25, 0.25, 0.25], ["O", "4e", 0, 0.25, 0.3182], ["O", "4e", 0, 0.25, 0.9368], ["O", "16j", 0.1879, 0.0572, 0.1227]], "relaxed_in": "r²SCAN+U (U = 1 eV on uranium and 1 eV on Pu)", "starting_structure": "a calculated one from the Alexandria database"}, "values": {"magnetic_order": "ferromagnetic", "kind_of_order_is_decided_in_this_method": false, "net_moment_μB_per_formula_unit": 3.0, "magnetisation_T": 0.2, "site_moments_μB": {"Pu": 2.76, "O1": -0.1, "O3": -0.03}, "with_spin_orbit": {"sizes_of_spin_moments_μB": {"Pu": 2.57}, "net_spin_moment_μB_per_formula_unit": 2.84}, "without_it_on_the_same_k_points": {"sizes_of_spin_moments_μB": {"Pu": 2.76}, "net_spin_moment_μB_per_formula_unit": 3.0}, "list_of_orders": [{"order": "spins opposed in none of the Pu–Pu pairs at 3.90 Å and half at 6.86 Å", "energy_meV_per_magnetic_atom": -0.2}, {"order": "parallel spins", "energy_meV_per_magnetic_atom": 0}, {"order": "spins opposed in none of the Pu–Pu pairs at 3.90 Å and all at 6.86 Å", "energy_meV_per_magnetic_atom": 0.1}, {"order": "spins opposed in half of the Pu–Pu pairs at 3.90 Å and all at 6.86 Å", "energy_meV_per_magnetic_atom": 7.8}, {"order": "spins opposed in all of the Pu–Pu pairs at 3.90 Å and all at 6.86 Å", "energy_meV_per_magnetic_atom": 14.2}]}, "ground_state": {"method": "r²SCAN+U", "program": "dft", "energy_above_hull_meV_per_atom": 52}, "notes_on_the_results": {"notes": ["By their coarse meshes of k-points, the list's energies can be several meV off.", "The magnetic order is undecided, since the lowest states are too close to rank with confidence. One of them has opposed spins and no net moment, and the values are for another.", "This is the lowest state found from 11 collinear starts. The list's distances and energies, per Pu, are from rougher runs with fewer k-points, on the structure relaxed from parallel spins. With the full k-points, and relaxed only where that promised a gain, the best other state lies 0.5 meV per Pu higher. The gap depends on the order: in r²SCAN+U and on the same k-points, another state, with opposed spins and no net moment, has a gap that is 0.07 eV wider. The list leaves out further states, from +8.0 up.", "An order of the f orbitals shifts atoms by up to 0.08 Å, which is averaged out in the structure that is given. Before that averaging, Pu has 6 O (2 at 2.09, 2 at 2.12 and 2 at 2.19 Å).", "The electrons with a U may settle in several states, and this is the lowest that a search found in this cell. The orbitals with a U have less symmetry than the starting structure, and the atoms were free to follow. A run that starts from free atoms' orbitals, with high parallel spins, ends instead in another insulating state. That lies 14 meV per atom above the lowest state that a search of the orbitals finds, with both on a starting guess that a learned potential had relaxed and DFT hadn't."]}}